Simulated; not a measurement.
{"film": "amorphous In–Ga oxide (In:Ga = 1:1)", "defect": "two H in an oxygen vacancy", "method": "Plane-wave PAW DFT in VASP 6.6.1, with the potentials In_d, Ga_d_GW, Zn, O and H, at 450 eV, in a periodic amorphous cell of about 72 metal atoms, made self-consistent at the one k-point (¼, ¼, ¼). Each run begins with a rough one in PBEsol, which in a charged cell gives a BRMIX warning, as it starts from neutral atoms. Every run is a single point at a structure that r²SCAN relaxed in our DFT code, in a cell that a learned potential had quenched. A defect's structure is a minimum from a search about one site. It needn't be the lowest there, nor its charge the stable one. The cell has one defect for about 100 O, and a uniform background cancels any charge. Its O are matched to the perfect film's by the least movement, which also names any vacant site, and a distance from the defect is from the nearest of that site and its H. r²SCAN and LAK are meta-GGAs, and HSE06 is a screened hybrid. A shift is a core electron's binding energy, as XPS sees it, less its element's mean in the perfect cell. An initial-state shift has no hole, and is that of the depth of r²SCAN's 1s level, for the metals too. A shift with the hole comes from the cost in total energy of taking an electron from one atom's O 1s, In 3d, Ga 2p or Zn 2p shell and out of the cell, while the valence electrons relax, without spin, and the atoms and the other core electrons are held. That cost less the 1s level's depth is set against its mean over eight O, or two atoms of that metal, drawn at random from the perfect cell, and the difference is added to the initial-state shift. A defect's cell is aligned with the perfect one on the levels of the half of the atoms that lie furthest from the defect. The atoms described are any hydroxyl's O, the nearest metal to any H on metal and, where electrons are trapped, the nearby metal or pair of metals whose spheres gain most s electrons in r²SCAN. Beside an H, those must also match the metals that hold the electrons in our DFT code. If that leaves no O or no metal, the most changed one is added, which is that within 4 Å whose 1s level the defect moves most, up or down. In, Ga and Zn count as bonded to O within 2.65, 2.35 and 2.5 Å, and to H within 2.45, 2.2 and 2.25, and H to O within 1.3.", "film's_making": "The film is modelled by 8 cubic, periodic and stoichiometric cells of 180 atoms, with no surface and no hydrogen of their own. A learned potential cooled each from a melt, at 10 K/ps from 1,900 to 700 K, at no pressure. r²SCAN relaxed the cells to zero pressure, though a cube keeps a shear stress of about 1 GPa, and aged them: it put a vacancy (neutral, and +2) or a proton at each O, or a hydride beside each metal atom, relaxed, undid that and relaxed again, and kept any form that was over 0.04 eV lower with no O–O or metal–metal bond. A wider search can still find lower ones. A sputtered or ALD film isn't made so, and its structure may differ.", "known_errors": "An initial-state shift can have the wrong sign beside a defect: in our first 450 or so defects, r²SCAN's hole added 0.4 to 1.0 eV at a hydroxyl, and took 0.3 to 1.0 eV from a metal with trapped electrons, 0.2 ± 0.1 from a hydride's metal and 0.1 ± 0.2 from an O beside a vacancy. Beside a charged defect that was alone, with no free carriers, the shifts would be roughly 0.2 eV higher for each positive charge and lower for each negative one, which can be 100% of them, and that isn't added. The few drawn atoms leave the zero of the shifts with a hole unsure by about 0.04 eV, or 8% of a shift of 0.5 eV. In five defects' cells, a cutoff of 600 eV or four k-points moved r²SCAN's shifts by at most 0.01 eV, or 2% of their mean size. Between gases, such shifts were within about 5% of those of PySCF with all electrons, though each metal had only two or three gases. No larger cell was tried, and no second code has repeated a film.", "lab_check": "Against hydroxyls' measured O 1s shifts in eight crystalline hydroxides and oxyhydroxides, r²SCAN's were 14% (0.16 eV) off on average, mostly too small, which passes our bar of 25%. LAK's and HSE06's were 12% off. In amorphous InGaZnO₄, ZnGa₂O₄ and ZnAl₂O₄, seven separations of O 1s from a metal's line, less the same in that metal's own oxide, were 92% (0.23 eV) off in r²SCAN, which misses that bar, though the sources themselves scatter by 0.1 to 0.3 eV. The shifts of metal–metal bonds in GaSe and InSe had the right sign and were 33% too small, but are too few for a test. No shift at a vacancy or a hydride was checked.", "series": "XPS shifts: pairs of H in oxygen vacancies in amorphous In–Ga oxide (In:Ga = 1:1)", "cell": {"name": "cell 7, site 116", "atoms_with_no_defect": "In36 Ga36 O108", "side_Å": 13.26, "film's_density_g/cm³": 6.02}, "charge": "0", "hydrogen_is": "two H on metals", "metals_about_the_vacant_site_in_the_perfect_film": "Ga3", "atoms_within_4_Å_of_the_defect_or_described_below,_by_their_numbers_in_this_cell,_xyz_in_Å": "the vacant site: 0.17 -0.26 -0.50; H 179: 0.00 0.00 0.00; H 180: -0.63 -1.98 -0.94; Ga 68: -0.62 0.82 -1.42; Ga 60: 0.29 -0.46 1.56; In 15: -2.08 -2.08 -2.10; O 167: 0.90 -0.07 -2.36; In 26: 0.30 -3.88 -0.95; Ga 41: 2.25 -1.00 -1.49; O 151: 2.45 -0.59 0.34; O 149: -2.02 1.45 0.06; O 84: -1.58 -4.17 -1.79; O 161: -1.46 -0.80 2.08; O 141: 1.66 -2.66 -2.26; O 133: 0.66 1.15 2.41; O 155: -0.88 -3.98 1.05; O 136: -3.18 -1.36 0.16; O 106: -1.85 0.07 -2.56; Ga 39: -2.76 0.18 1.12; O 90: -0.01 2.52 -1.69; O 175: -1.12 -2.47 -3.96; O 95: 2.13 2.24 0.31; O 124: 0.99 -2.05 2.17; In 31: -2.56 -2.90 1.45; In 4: 0.67 -1.48 -3.93; Ga 50: 0.86 2.85 1.59; O 96: 1.89 -3.85 0.43; Ga 63: 3.39 1.02 0.84; Ga 55: 2.67 -2.25 1.37; O 85: -4.09 -1.95 -2.35; Ga 48: 0.55 -4.09 2.25", "about_this_form": ["The film doesn't go back once this defect is undone, so its changes include a lasting rearrangement."], "atoms": [{"line": "O 1s of atom 151", "is": "the most changed O within 4 Å", "neighbours_(and_how_many_O_each_metal_has)": "Ga at 1.89 Å (4 O), Ga at 1.93 Å (4 O), Ga at 1.97 Å (5 O)", "from_the_defect_Å": 2.45, "in_the_perfect_film": "Ga at 1.87 Å (4 O), Ga at 1.92 Å (5 O), Ga at 2.01 Å (5 O)", "moved_from_there_Å": 0.13, "initial-state_shift_in_r²SCAN_eV": 0.93, "of_which_the_change_from_the_perfect_film_eV": 0.58, "shift_with_the_hole_eV": {"r²SCAN": 1.01, "LAK": 1.03, "HSE06": 1.03}}, {"line": "Ga 2p of atom 60", "is": "the nearest metal to an H on metal", "neighbours": "O at 1.84, 1.85 and 1.87 Å; H at 1.65 Å; nearest metal Ga at 2.98 Å", "from_the_defect_Å": 1.65, "in_the_perfect_film": "O at 1.85, 1.88, 1.89 and 1.89 Å; nearest metal Ga at 2.96 Å", "moved_from_there_Å": 0.19, "initial-state_shift_in_r²SCAN_eV": 0.42, "of_which_the_change_from_the_perfect_film_eV": 0.34, "shift_with_the_hole_eV": {"r²SCAN": 0.23, "LAK": 0.23, "HSE06": 0.25}}, {"line": "In 3d of atom 15", "is": "the nearest metal to an H on metal", "neighbours": "O at 2.03, 2.14, 2.17, 2.21 and 2.61 Å; H at 1.85 Å; nearest metal In at 3.20 Å", "from_the_defect_Å": 1.85, "in_the_perfect_film": "O at 2.03, 2.10, 2.10, 2.13 and 2.49 Å; nearest metal In at 3.41 Å", "moved_from_there_Å": 0.23, "initial-state_shift_in_r²SCAN_eV": -0.17, "of_which_the_change_from_the_perfect_film_eV": -0.32, "shift_with_the_hole_eV": {"r²SCAN": -0.32, "LAK": -0.34, "HSE06": -0.35}}], "other_atoms_within_4_Å": {"columns": "the atom (and its neighbours), its distance from the defect in Å, its initial-state shift in r²SCAN, and the change in that from the perfect film, in eV", "rows": ["Ga 68 (4 O and 1 H, was 4 O) 1.62 0.17 0.26", "O 167 (InGa2) 2.01 -0.05 0.28", "In 26 (5 O and 1 H, was 5 O) 2.12 0.24 0.31", "Ga 41 (4 O, was 5 O) 2.42 0.20 0.22", "O 149 (InGa2) 2.49 0.17 -0.33", "O 84 (In3) 2.53 -0.75 -0.47", "O 161 (In2Ga2) 2.67 0.38 0.19", "O 141 (In3Ga, was In2Ga) 2.74 -0.01 0.35", "O 133 (Ga3) 2.75 0.43 -0.06", "O 155 (In2Ga) 2.83 -0.13 -0.13", "O 136 (In3Ga) 2.85 0.34 -0.29", "O 106 (In2Ga) 2.88 -0.29 -0.22", "Ga 39 (4 O) 2.98 0.32 -0.15", "O 90 (InGa2) 3.03 -0.04 -0.14", "O 175 (In2Ga) 3.10 -0.08 -0.03", "O 95 (InGa2) 3.11 0.15 0.04", "O 124 (Ga3) 3.14 -0.01 0.23", "In 31 (5 O) 3.20 0.07 0.02", "In 4 (5 O) 3.30 0.18 0.33", "Ga 50 (4 O) 3.38 0.26 -0.05", "O 96 (In2Ga2, was In2Ga) 3.42 -0.14 0.17", "Ga 63 (4 O) 3.64 0.38 0.24", "Ga 55 (5 O) 3.70 0.00 0.24", "O 85 (In2Ga) 3.73 -0.32 0.09", "Ga 48 (6 O, was 5 O) 4.00 -0.03 -0.01"]}, "initial-state_shifts_in_r²SCAN_of_the_cell's_107_O": {"mean_change_from_the_perfect_film_of_the_16_within_4_Å_eV": 0.02, "greatest_eV": {"here": 1.17, "at_the_same_sites_in_the_perfect_film": 1.08}, "number_over_+0.8_eV": {"here": 3, "at_the_same_sites_in_the_perfect_film": 2}}, "mean_seconds_for_one_hole_on_16_vCPUs,_with_the_last_two_starting_from_r²SCAN's_orbitals": {"the start in PBEsol": 242, "r²SCAN": 386, "LAK": 499, "HSE06": 2445}, "run_times": ["r²SCAN ground state, with core levels and field gradients, in VASP, 2 runs (180 to 181 atoms): 663 to 886 s each on 16 vCPUs (AMD EPYC, Intel Xeon).", "single points with a core hole in r²SCAN, then LAK, then HSE06, in VASP, 3 runs (181 atoms): 2,625 to 4,245 s each on 16 vCPUs (AMD EPYC).", "LAK ground state, with core levels and field gradients, in VASP (181 atoms): 772 s on 16 vCPUs (Intel Xeon).", "HSE06 ground state, with core levels and field gradients, in VASP (181 atoms): 4,169 s on 16 vCPUs (AMD EPYC)."]}